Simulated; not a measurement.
{"formula": "LiTlY2Cl8", "space_group": "P2/m", "property": "Bader charges", "method": {"name": "r²SCAN+rVV10, with Bader's analysis of the density", "program": "our DFT code", "known_error": "In our tests on over 100 crystals, our DFT code's and VASP's mean charges of an element differed by 0.01 e in the median, and by about 0.3 e at most, in perchlorates, where our DFT code's match a calculation with all the electrons."}, "notes": ["A Bader charge is not an oxidation state: in a salt it's usually smaller, and in an alloy it also counts how the atoms share the space.", "Our own script averages the atoms' charges, and gives any maximum of the density on a bond between two like atoms of a non-metal or metalloid to those atoms.", "The values leave out spin–orbit coupling.", "The remaining notes are on the crystal's structure and ground state.", "The gap of a halide in r²SCAN+rVV10 is typically 25 to 35% too narrow, by our tests."], "values": {"mean_charges_e": {"Li": 0.93, "Tl": 0.75, "Y": 2.19, "Cl": -0.76}, "mean_basin_volumes_Å3": {"Li": 4.1, "Tl": 30.0, "Y": 14.3, "Cl": 33.6}}, "structure": {"cell": {"a": 6.294, "b": 8.224, "c": 6.511, "beta": 94.92}, "sites": [["Li", "1a", 0, 0, 0], ["Tl", "1b", 0, 0.5, 0], ["Y", "2l", 0.5, 0.2405, 0.5], ["Cl", "2m", 0.2668, 0, 0.6467], ["Cl", "2n", 0.276, 0.5, 0.619], ["Cl", "4o", 0.2566, 0.211, 0.1615]], "relaxed_in": "r²SCAN+rVV10", "starting_structure": "a calculated one from the Alexandria database"}, "ground_state": {"method": "r²SCAN+rVV10", "program": "our DFT code", "energy_above_hull_meV_per_atom": 84, "magnetic_order": "none"}, "run_times": {"this_property": ["Our DFT code, r²SCAN+rVV10 single point with Bader charges (12 atoms, 120 k-points): 13 s on 16 vCPUs (Intel Xeon)."]}}